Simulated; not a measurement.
{"formula": "UNpFeIr", "space_group": "F-43m", "property": "orbital make-up of the electronic states", "method": {"name": "r²SCAN, with Löwdin's projections of the states", "program": "our DFT code", "known_error": "In our tests on 61 crystals, our DFT code and VASP agreed within 0.05 eV on a centre and 1 point on a share nine times in ten, but another choice of orbitals often changes a share by 10 to 60% of itself, and typically moves a centre by 0.1 eV, or by 0.3 for an early metal's d and 0.7 for a metal's p."}, "notes": ["Our DFT code projects the states on free atoms' orbitals, made orthogonal by Löwdin's method, and our own script averages over energy, so counts and shares are approximate.", "A shell's centre is the mean energy of the middle 80% of its filled states, over all its element's atoms, and its marks are the means around their 10% and 90% points. Its count includes its share of the bonds, so a formally empty shell has one too.", "Energies are from the Fermi level, and states are counted down to −12 eV, or −17 for U 6d and Np 6d. A shell may have gaps between its marks, so its centre is a mean and needn't be a level. Weight in a distant band can pull a mark far out, and the centre too.", "In reality the 5f states of U and Np are much changed by spin–orbit coupling and by correlation, which are left out, so their figures are only a rough guide.", "Densities of states are of both spins, and are converged to about 5%, except beside narrow peaks and in dips. Those at the Fermi level are averaged over about 0.1 eV, so beside a steep edge they take in its tail.", "The rest of the states lies in shells that aren't named, such as most elements' outer s, or in no orbital, as between the atoms. Most metals' empty p shells aren't projected on, so their neighbours' counts and shares take in part of that weight.", "The d shells of U and Np are wide enough to take in part of the neighbours' states, so their weight in the filled states and at the Fermi level can be too high.", "These states are calculated without spin–orbit coupling, which would split Ir 5d.", "The remaining notes are on the crystal's structure and ground state.", "r²SCAN puts the magnetic metals Cr, Fe and Co too low in energy beside many of their compounds, so one that has been made can seem unstable, most of all where that element is among its competing phases.", "A partly filled 5f shell has several states in r²SCAN, and a calculation can end in one that is up to 0.1 eV per atom above the lowest, with another gap and another ranking of the magnetic orders. In our tests, r²SCAN's volumes for metals with moments on uranium, plutonium or americium ran from 6% too small to 15% too large.", "The ground state's moments on uranium and neptunium are the spins alone, without the orbital moments that spin–orbit coupling brings. The real moments on uranium and neptunium, and their order, may be quite different, and in many such metals they vanish.", "DFT can miss strong correlation in the 5f bands of uranium and neptunium, so the real states at the Fermi level may be quite different.", "r²SCAN can give a metal moments that are too large, or that the real one lacks, and can choose the wrong order."], "structure": {"cell": {"a": 6.468}, "sites": [["U", "4a", 0, 0, 0], ["Np", "4c", 0.25, 0.25, 0.25], ["Fe", "4b", 0.5, 0.5, 0.5], ["Ir", "4d", 0.75, 0.75, 0.75]], "relaxed_in": "r²SCAN", "starting_structure": "a calculated one from the Alexandria database"}, "values": {"filled_shells": {"U 6d": {"electrons_per_atom": 3.1, "centre_eV": -3.1, "lower_mark_eV": -5.2, "upper_mark_eV": -0.9}, "U 5f": {"electrons_per_atom": 3.0, "centre_eV": -1.44, "lower_mark_eV": -3.8, "upper_mark_eV": -0.5}, "Np 6d": {"electrons_per_atom": 2.9, "centre_eV": -2.82, "lower_mark_eV": -5.2, "upper_mark_eV": -0.8}, "Np 5f": {"electrons_per_atom": 4.2, "centre_eV": -1.17, "lower_mark_eV": -2.8, "upper_mark_eV": -0.4}, "Fe 3d": {"electrons_per_atom": 6.5, "centre_eV": -2.73, "lower_mark_eV": -4.4, "upper_mark_eV": -0.8}, "Ir 5d": {"electrons_per_atom": 7.6, "centre_eV": -3.48, "lower_mark_eV": -4.8, "upper_mark_eV": -1.6}}, "states_at_the_fermi_level_per_eV_per_atom": 0.49, "mean_states_per_eV_per_atom_in_ranges_from_the_fermi_level": {"−1.5 to 0 eV": 1.45, "−0.3 to 0 eV": 0.49, "0 to 0.3 eV": 0.83, "0 to 1.5 eV": 2.43}, "shares_at_the_fermi_level_percent": {"Np 5f": 55, "U 5f": 20, "Fe 3d": 8, "Ir 5d": 6, "U 6d": 3, "Np 6d": 2, "the rest": 7}, "states_at_the_fermi_level_per_eV_per_atom_of_its_element": {"U 6d": 0.055, "U 5f": 0.38, "Np 6d": 0.038, "Np 5f": 1.08, "Fe 3d": 0.15, "Ir 5d": 0.11}}, "ground_state": {"method": "r²SCAN", "program": "our DFT code", "energy_above_hull_meV_per_atom": 10, "magnetic_order": "ferrimagnetic"}, "notes_on_the_results": {"notes": ["Within 1.5 eV of the Fermi level the density of states, per eV and atom and averaged over about 0.1 eV, is highest (3.85) at +1.25 eV. Within 1.5 eV of the Fermi level it is lowest (0.46) at −0.10 eV.", "The remaining notes are on the crystal's structure and ground state.", "Spin–orbit coupling takes the ground state's density of states at the Fermi level from 0.49 to 0.60 per eV per atom."]}, "run_times": {"this_property": ["Our DFT code, r²SCAN single point with density of states (4 atoms, 10×10×10 k-mesh, 18×18×18 k-mesh for the density of states, spin-polarised): 75 s on 4 vCPUs (Intel Xeon)."]}}